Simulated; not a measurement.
{"formula": "Li2AgPb", "space_group": "F-43m", "property": "surface energy and work function", "of": {"face": "(1 1 1)", "terminations": ["half a plane of Li, with Li at 0.97 Å and Pb at 1.93 Å beneath it as cut", "half a plane of Li, with Ag at 0.97 Å beneath it as cut"]}, "method": {"name": "r²SCAN on a slab", "program": "dft", "known_error": "In our r²SCAN tests, work functions were 0.2 eV too low on average and up to 0.7 (37 faces of 16 crystals), and five elements' mean surface energies within 21% of measurement; compounds' are untested."}, "notes": ["The surface stress is rough: in our test on one face of a metal, it went from 0.8 to 1.9 N/m with the mesh and the thickness.", "The cut leaves half of one plane on each side, and a face that ends in a whole plane can have very different values.", "The cut breaks 25.8 Li–Ag (2.90 to 3.34 Å), 20.6 Li–Pb (2.90 to 3.34 Å), 10.3 Li–Li (2.90 Å) and 5.2 Ag–Pb (2.90 Å) bonds per nm², for the two new faces together.", "The slab's two sides differ, so its energy and stress are their means, and any pair of numbers is in the order of the terminations.", "The slab is bare and stoichiometric. A learned potential (PET-OMat) chose its cut and starting positions, from which r²SCAN relaxed it, with its middle held. A reconstruction may have been missed, and no other thickness was tried.", "The values leave out spin–orbit coupling."], "caution": "The crystal's structure or ground state is in some doubt; see the notes after the results.", "structure": {"cell": {"a": 6.69}, "sites": [["Li", "4a", 0, 0, 0], ["Li", "4c", 0.25, 0.25, 0.25], ["Ag", "4b", 0.5, 0.5, 0.5], ["Pb", "4d", 0.75, 0.75, 0.75]], "relaxed_in": "r²SCAN", "starting_structure": "a measured one from the Crystallography Open Database", "slab": {"atoms": 32, "thickness_A": 15.4, "surface_cell": {"a": 4.73, "b": 8.19, "gamma": 90.0}}}, "values": {"mean_surface_energy_J_per_m2": 0.68, "work_function_eV": [2.97, 3.38], "mean_tensile_surface_stress_averaged_over_directions_N_per_m": -0.1, "outer_atoms_move_out_from_slab_middle_A": [{"Li": -0.41}, {"Li": -0.29}]}, "ground_state": {"method": "r²SCAN", "program": "dft", "energy_above_hull_meV_per_atom": 0, "magnetic_order": "none"}, "notes_on_the_results": {"notes": ["Another cut of this face gives 0.57 J/m², as the mean of its two sides.", "The remaining notes are on the crystal's structure and ground state.", "Learned potentials relaxed some other structures of this formula and put them higher, and DFT didn't calculate them, so one may still be lower."]}, "run_times": {"this_property": ["The learned potential PET-OMat, first guess at the structure, which DFT may not use (4 atoms): 6 s on 4 vCPUs (Intel Xeon).", "The learned potential PET-OMat, screening and relaxations of candidate slabs, 3 runs (at most 112 atoms): from 27 s (1 face) to 1.7 min (8 faces) on 16 vCPUs (AMD EPYC), summing to 2.8 min.", "r²SCAN relaxation in a fixed cell, 5 runs (cell with vacuum): from 12 s (16 atoms, 64 k-points, 4 steps) to 71 s (32 atoms, 40 k-points, 6 steps) on 16 vCPUs (AMD EPYC), summing to 3.2 min.", "r²SCAN single point, 6 runs: from 14 s (16 atoms, 144 k-points, cell with vacuum) to 56 s (32 atoms, 84 k-points, cell with vacuum) on 16 vCPUs (AMD EPYC), summing to 4.0 min.", "r²SCAN single point, 4 runs: from 38 s (4 atoms, 2,448 k-points) to 84 s (4 atoms, 3,024 k-points) on 4 vCPUs (AMD EPYC), summing to 4.2 min.", "Together these used 2.9 vCPU-hours.", "These runs were for 5 cuts of its faces together."]}}